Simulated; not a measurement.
{"formula": "Cs4PbBr6", "space_group": "R-3c", "property": "the electronic and static permittivities, Born charges and optical vibrations at Γ", "method": {"name": "the dielectric response, starting from the crystal as relaxed in r²SCAN+D4", "program": "our DFT code", "run_in": "r²SCAN+D4", "as_run": ["Our DFT code calculated the response to a field by perturbation theory in r²SCAN, and the vibrations at Γ from displacements in r²SCAN+D4, for the relaxed crystal."], "by_quantity": ["birefringence: r²SCAN, of the electrons alone, at long wavelengths; in size", "electronic permittivity: r²SCAN", "refractive index: r²SCAN, of the electrons alone, at long wavelengths"], "in_general": "Perturbation theory gives the electronic permittivity and, except in most magnets, the Born charges. Where it can't take the ground state's functional, another stands in. Harmonic vibrations give the ions' part. Against measurements, r²SCAN's electronic permittivity was typically 5% off (HSE06's 2%), at worst 31% high or 66% low, and the top frequency 3%. Across 120 crystals, r²SCAN's static permittivity was typically 4% off below 20, and 21% above. Our DFT code gives the electrons' response and force constants. A repeat uses VASP. Our own scripts take slopes where runs give only forces or Berry phases, impose symmetry and sum rules, find the modes, and apply Gonze and Lee's formulas."}, "notes": ["Our DFT code calculated the response to a field by perturbation theory in r²SCAN, and the vibrations at Γ from displacements in r²SCAN+D4, for the relaxed crystal."], "values": {"electronic_permittivity": "2.95 (in r²SCAN)", "static_permittivity": 7.5, "refractive_index": "1.718 (in r²SCAN)", "birefringence": "0.011 (in r²SCAN)", "lowest_optical_vibration_at_Γ_in_cm⁻¹": 20, "highest_vibration_at_Γ_without_the_longitudinal_shift_in_cm⁻¹": 123, "highest_vibration_at_Γ_with_the_longitudinal_shift_in_cm⁻¹": 128}, "structure": {"cell": {"a": 13.744, "c": 17.354}, "sites": [["Cs", "6a", 0, 0, 0.25], ["Cs", "18e", 0.3761, 0, 0.25], ["Pb", "6b", 0, 0, 0], ["Br", "36f", 0.0291, 0.1932, 0.3983]], "relaxed_in": "r²SCAN+D4", "starting_structure": "a measured one from the Crystallography Open Database"}, "notes_on_the_results": {"notes": ["Electronic permittivity ε∞, with the ions held: 2.94 in the plane of a and b and 2.98 along c, with a mean of 2.95. Well below the gap and above the vibrations, the mean gives a refractive index of 1.718, and the birefringence is 0.011, with the higher index for a field along c.", "Born charges in e, as means over directions: Cs1 +1.22 (principal values +0.96, +0.96 and +1.74), Cs2 +1.28 (principal values +1.08, +1.23 and +1.54), Pb +3.02, Br −1.35 (principal values −2.08, −1.00 and −0.96).", "Static permittivity, with the ions free and the cell held: 7.41 in the plane of a and b and 7.60 along c, with a mean of 7.47. Of the 4.52 that the ions add to the mean, 1.11 comes from the vibration at 85 cm⁻¹ (kinetic energy 57% Br, 25% Pb and 18% Cs), 1.07 from that at 89 cm⁻¹ (48% Br and 44% Pb) and 0.93 from that at 68 cm⁻¹ (58% Br and 34% Cs). The lowest vibration that adds 0.1 or more is at 48 cm⁻¹ (58% Cs, 24% Br and 18% Pb), and adds 0.24. The polar vibrations' mean frequency, weighted by what each adds and taken over inverse squares, is 67 cm⁻¹.", "Optical vibrations at Γ, without the longitudinal shift, run from 20 to 123 cm⁻¹, and number 63. The lowest one's kinetic energy is 66% Cs and 34% Br, and the highest one's 100% Br. With the field that a long polar wave brings, the highest frequency in any direction is 128 cm⁻¹, and that vibration's kinetic energy is 60% Br, 24% Pb and 16% Cs."]}, "run_times": {"this_calculation": ["Our DFT code, r²SCAN+D4 finite-difference Γ-point phonons with their ground state (22 atoms, 3×3×3 k-mesh): 2.0 min on 16 vCPUs (Intel Xeon).", "Our DFT code, r²SCAN DFPT permittivity and Born charges with their ground state (22 atoms, 3×3×3 k-mesh, 3×3×3 k-mesh for the density and further k-points of its own for the field's response): 37 s on 16 vCPUs (Intel Xeon).", "Together these used 41 vCPU-minutes."]}}